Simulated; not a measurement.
{"formula": "FeSn2(BO3)2", "space_group": "C2/m", "property": "shifts of the vibrations at Γ with pressure", "method": {"name": "harmonic modes at Γ, from force constants by displacements in r²SCAN+U+rVV10, in cells with 2% less and more volume, with the shape and atoms relaxed, in the same magnetic order", "program": "The DFT code, with our own scripts for the modes and their slopes", "known_error": "We haven't tested a magnet's slopes against measurement, but in 14 insulators without moments, half of 62 measured slopes, all under 10 cm⁻¹ per GPa, were met within 0.4."}, "notes": ["A Grüneisen parameter is −d ln ν/d ln V, and a slope is that times the frequency over the bulk modulus, both at zero pressure and 0 K.", "In our tests, two codes' Grüneisen parameters differed by up to 0.15 for lines above 170 cm⁻¹, and mostly by up to 0.4 for those from 90 to 150, and none under 90 was compared. For a line near 90 cm⁻¹ that pressure softens fast, they were −5.9 and −4.4.", "Polar modes are taken at their transverse frequencies.", "The magnetic order lowers the symmetry, and so splits some lines. Their means are given.", "The cell's angles change too, so the axes' changes needn't add up to the volume's.", "The values leave out spin–orbit coupling.", "The remaining notes are on the crystal's structure and ground state.", "In our tests on oxides, the gap in r²SCAN with a U missed measured ones by 0.5 eV on average, and was about as often too wide as too narrow.", "r²SCAN+U+rVV10 can choose the wrong magnetic order, or give one to a crystal that really has none."], "caution": "Some of these results are doubtful; see the notes after them.", "values": {"highest_mode_slope_cm-1_per_GPa": 4.9, "highest_mode_gruneisen_parameter": 0.13, "least_gruneisen_parameter_of_modes_from_50_cm-1": -0.3, "modes": [{"frequency_cm-1": 79, "symmetry": "Bg", "allowed_in": "Raman", "gruneisen_parameter": 1.8, "slope_cm-1_per_GPa": 4.2, "kinetic_energy_and_motion": "Sn 96%"}, {"frequency_cm-1": 81, "symmetry": "Ag", "allowed_in": "Raman", "gruneisen_parameter": 0.5, "slope_cm-1_per_GPa": 1.3, "kinetic_energy_and_motion": "Sn 90%"}, {"frequency_cm-1": 118, "symmetry": "Au", "allowed_in": "infrared", "gruneisen_parameter": -0.3, "slope_cm-1_per_GPa": -1.1, "kinetic_energy_and_motion": "Sn 41%, O 33%, Fe 18%"}, {"frequency_cm-1": 153, "symmetry": "Ag", "allowed_in": "Raman", "gruneisen_parameter": 0.2, "slope_cm-1_per_GPa": 0.8, "kinetic_energy_and_motion": "Sn 92%"}, {"frequency_cm-1": 161, "symmetry": "Bg", "allowed_in": "Raman", "gruneisen_parameter": 0.5, "slope_cm-1_per_GPa": 2.5, "kinetic_energy_and_motion": "O 100%; turns BO₃ groups"}, {"frequency_cm-1": 164, "symmetry": "Bu", "allowed_in": "infrared", "gruneisen_parameter": 0.4, "slope_cm-1_per_GPa": 2.1, "kinetic_energy_and_motion": "Fe 50%, Sn 30%, O 17%"}, {"frequency_cm-1": 187, "symmetry": "Bu", "allowed_in": "infrared", "gruneisen_parameter": -0.25, "slope_cm-1_per_GPa": -1.4, "kinetic_energy_and_motion": "Fe 44%, Sn 33%, O 18%"}, {"frequency_cm-1": 207, "symmetry": "Au", "allowed_in": "infrared", "gruneisen_parameter": 0.3, "slope_cm-1_per_GPa": 1.8, "kinetic_energy_and_motion": "Fe 59%, O 40%"}, {"frequency_cm-1": 220, "symmetry": "Bg", "allowed_in": "Raman", "gruneisen_parameter": 0.48, "slope_cm-1_per_GPa": 3.2, "kinetic_energy_and_motion": "O 76%, B 22%; shifts BO₃ groups"}, {"frequency_cm-1": 247, "symmetry": "Bu", "allowed_in": "infrared", "gruneisen_parameter": 0.58, "slope_cm-1_per_GPa": 4.3, "kinetic_energy_and_motion": "Fe 54%, O 37%; stretches Fe–O"}, {"frequency_cm-1": 250, "symmetry": "Au", "allowed_in": "infrared", "gruneisen_parameter": 0.01, "slope_cm-1_per_GPa": 0.1, "kinetic_energy_and_motion": "O 99%; turns BO₃ groups"}, {"frequency_cm-1": 284, "symmetry": "Ag", "allowed_in": "Raman", "gruneisen_parameter": 0.61, "slope_cm-1_per_GPa": 5.2, "kinetic_energy_and_motion": "O 82%, B 17%; shifts BO₃ groups"}, {"frequency_cm-1": 285, "symmetry": "Bg", "allowed_in": "Raman", "gruneisen_parameter": 0.05, "slope_cm-1_per_GPa": 0.4, "kinetic_energy_and_motion": "O 98%; turns BO₃ groups"}, {"frequency_cm-1": 305, "symmetry": "Ag", "allowed_in": "Raman", "gruneisen_parameter": 0.45, "slope_cm-1_per_GPa": 4.1, "kinetic_energy_and_motion": "O 84%; stretches Sn–O"}, {"frequency_cm-1": 312, "symmetry": "Bu", "allowed_in": "infrared", "gruneisen_parameter": -0.09, "slope_cm-1_per_GPa": -0.8, "kinetic_energy_and_motion": "O 57%, Fe 18%, Sn 17%; shifts BO₃ groups"}, {"frequency_cm-1": 321, "symmetry": "Au", "allowed_in": "infrared", "gruneisen_parameter": 0.59, "slope_cm-1_per_GPa": 5.7, "kinetic_energy_and_motion": "O 87%; turns BO₃ groups"}, {"frequency_cm-1": 387, "symmetry": "Bu", "allowed_in": "infrared", "gruneisen_parameter": 0.64, "slope_cm-1_per_GPa": 7.4, "kinetic_energy_and_motion": "O 88%; turns BO₃ groups"}, {"frequency_cm-1": 389, "symmetry": "Ag", "allowed_in": "Raman", "gruneisen_parameter": 0.22, "slope_cm-1_per_GPa": 2.5, "kinetic_energy_and_motion": "O 84%"}, {"frequency_cm-1": 521, "symmetry": "Au", "allowed_in": "infrared", "gruneisen_parameter": 0.08, "slope_cm-1_per_GPa": 1.3, "kinetic_energy_and_motion": "O 92%; bends BO₃ groups"}, {"frequency_cm-1": 550, "symmetry": "Bg", "allowed_in": "Raman", "gruneisen_parameter": 0.14, "slope_cm-1_per_GPa": 2.3, "kinetic_energy_and_motion": "O 95%; bends BO₃ groups"}, {"frequency_cm-1": 645, "symmetry": "Ag", "allowed_in": "Raman", "gruneisen_parameter": 0.06, "slope_cm-1_per_GPa": 1.2, "kinetic_energy_and_motion": "O 93%; bends BO₃ groups"}, {"frequency_cm-1": 675, "symmetry": "Bu", "allowed_in": "infrared", "gruneisen_parameter": 0.13, "slope_cm-1_per_GPa": 2.7, "kinetic_energy_and_motion": "O 90%; bends BO₃ groups"}, {"frequency_cm-1": 701, "symmetry": "Bu", "allowed_in": "infrared", "gruneisen_parameter": -0.2, "slope_cm-1_per_GPa": -4.2, "kinetic_energy_and_motion": "B 77%, O 23%; bends BO₃ groups"}, {"frequency_cm-1": 748, "symmetry": "Ag", "allowed_in": "Raman", "gruneisen_parameter": -0.15, "slope_cm-1_per_GPa": -3.3, "kinetic_energy_and_motion": "B 81%, O 18%; bends BO₃ groups"}, {"frequency_cm-1": 913, "symmetry": "Bu", "allowed_in": "infrared", "gruneisen_parameter": 0.11, "slope_cm-1_per_GPa": 3.0, "kinetic_energy_and_motion": "O 99%; stretches B–O symmetrically"}, {"frequency_cm-1": 920, "symmetry": "Ag", "allowed_in": "Raman", "gruneisen_parameter": 0.11, "slope_cm-1_per_GPa": 3.1, "kinetic_energy_and_motion": "O 99%; stretches B–O symmetrically"}, {"frequency_cm-1": 1157, "symmetry": "Bg", "allowed_in": "Raman", "gruneisen_parameter": 0.11, "slope_cm-1_per_GPa": 3.9, "kinetic_energy_and_motion": "B 72%, O 28%; stretches B–O antisymmetrically"}, {"frequency_cm-1": 1194, "symmetry": "Au", "allowed_in": "infrared", "gruneisen_parameter": 0.15, "slope_cm-1_per_GPa": 5.5, "kinetic_energy_and_motion": "B 73%, O 26%; stretches B–O antisymmetrically"}, {"frequency_cm-1": 1260, "symmetry": "Ag", "allowed_in": "Raman", "gruneisen_parameter": 0.12, "slope_cm-1_per_GPa": 4.7, "kinetic_energy_and_motion": "B 76%, O 23%; stretches B–O antisymmetrically"}, {"frequency_cm-1": 1295, "symmetry": "Bu", "allowed_in": "infrared", "gruneisen_parameter": 0.13, "slope_cm-1_per_GPa": 4.9, "kinetic_energy_and_motion": "B 76%, O 24%; stretches B–O antisymmetrically"}], "bulk_modulus_GPa": 33, "percent_change_of_axes_for_1_percent_of_volume": {"a": 0.11, "b": 0.2, "c": 0.67}}, "structure": {"cell": {"a": 8.021, "b": 5.64, "c": 6.283, "beta": 96.93}, "sites": [["Fe", "2a", 0, 0, 0], ["Sn", "4i", 0.2901, 0, 0.6714], ["B", "4i", 0.3982, 0, 0.1517], ["O", "4i", 0.2568, 0, 0.0064], ["O", "8j", -0.0192, 0.2938, 0.2241]], "relaxed_in": "r²SCAN+U+rVV10 (U = 2.5 eV on Fe)", "starting_structure": "a calculated one from the Open Quantum Materials Database"}, "ground_state": {"method": "r²SCAN+U+rVV10", "program": "dft", "energy_above_hull_meV_per_atom": 152, "magnetic_order": "antiferromagnetic"}, "notes_on_the_results": {"notes": ["Those differ slightly, which adds to the error of any difference between the runs, and can by itself fail a check.", "A separate calculation of its harmonic spectrum, by frozen waves, found no imaginary mode at its own wavevectors.", "The remaining notes are on the crystal's structure and ground state.", "The crystal's relaxation moved far from the starting structure."]}, "run_times": {"this_property": ["r²SCAN+U+rVV10 relaxation in a fixed cell, 11 runs (22 atoms, 140 k-points, spin-polarised): from 40 s (2 steps) to 2.5 min (6 steps) on 16 vCPUs (AMD EPYC), summing to 18 min.", "r²SCAN+U+rVV10 finite-difference Γ-point phonons with their ground state, 2 runs (22 atoms, 60 k-points, spin-polarised): 8.7 to 46 min each on 16 vCPUs.", "r²SCAN+U+rVV10 finite-difference Γ-point phonons with their ground state (22 atoms, 60 k-points, spin-polarised): 34 min on 16 vCPUs (AMD EPYC).", "Together these used 28 vCPU-hours."]}}